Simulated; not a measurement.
{"formula": "La4GaSe3", "space_group": "Pm-3m", "property": "optical response and colour of a metal", "method": {"name": "r²SCAN+rVV10", "program": "dft", "known_error": "In our tests on 21 metals, its reflectance near 633 nm missed the measured one by 4 percentage points in the median, but by 19 to 28 in copper, TiN and AuAl₂, and in an earlier test by 38 in VN."}, "notes": ["The spectrum is that of independent particles, without local fields or spin–orbit coupling. The free electrons' damping isn't calculated, but taken as 0.1 eV. The transitions between bands are smeared by 0.1 eV, and their lifetimes, which would smooth peaks and dips, are left out.", "A reflectance is a flat surface's at normal incidence, and the colour is that of its mirror reflection in daylight. They and ε are means over polarisations. The film is free-standing and has that mean ε, and the sunlight is AM1.5G. The sphere is far smaller than the wavelength, and a value for a range is a mean over photon energy.", "r²SCAN+rVV10 misplaces the f levels of La, so the transitions from or to them are unreliable.", "The lowest plasmon is taken as the first energy at which ε₁ rises through zero with an ε₂ under 2, or under 5 if that zero is sharp. The strongest peak of energy loss can lie far higher. Over 8 eV ε₁ often grazes zero, so the plasmon can be many eV wide, and another zero could have counted. Its energy hasn't been tested against measurement."], "values": {"unscreened_plasma_energy_of_free_electrons_eV": 2.87, "lowest_plasmon_eV": 11.94, "interband_onset_eV": null, "reflectance_percent": {"450 nm": 26, "550 nm": 33, "633 nm": 39, "650 nm": 39}, "permittivity_at_633_nm": {"ε1": -0.21, "ε2": 7.9}, "interband_ε2": {"0.5 eV": 41, "0.75 eV": 24, "1 eV": 29, "1.25 eV": 15, "1.5 eV": 9.5, "2 eV": 7.6, "3 eV": 5.2, "5 eV": 9.4}, "plasmonic_quality_−ε1/ε2_at_633_nm": 0.03, "colour_CIELAB": {"L*": 65, "a*": 2, "b*": 10, "C*": 10}, "sunlight_absorbed_by_an_opaque_piece_percent": 54, "daylight_through_a_10_nm_film_percent": 52, "absorption_of_a_small_sphere_in_water_um2_per_um3": {"400 to 700 nm": 26, "700 to 1350 nm": 11}, "mean_interband_ε2_from_800_to_2500_nm": 23}, "structure": {"cell": {"a": 6.127}, "sites": [["La", "1a", 0, 0, 0], ["La", "3c", 0, 0.5, 0.5], ["Ga", "1b", 0.5, 0.5, 0.5], ["Se", "3d", 0.5, 0, 0]], "relaxed_in": "r²SCAN+rVV10", "starting_structure": "a calculated one from the Alexandria database"}, "ground_state": {"method": "r²SCAN+rVV10", "program": "dft", "energy_above_hull_meV_per_atom": 0, "magnetic_order": "none"}, "notes_on_the_results": {"notes": ["The mean ε₁ first rises through zero at 0.83 eV, but with an ε₂ of 26 that is too damped to count as a plasmon. The lowest zero that is sharp, or has little loss, is the plasmon at 11.94 eV.", "Up to 8 eV, the mean ε₂ of the transitions between bands has local peaks of 10 at 5.1 eV and 7.7 at 7.5 eV. It is already over 1 at 0.3 eV, the lowest energy that is looked at, so no onset is given. A clear window, in which it stays under 1 just above the plasmon, is looked for only where the plasmon lies under 5 eV.", "Between 0.5 and 5 eV, a small sphere of it in water absorbs with its most prominent peak at 3.11 eV, where its cross-section for each volume is 31 μm² per μm³ and ε is 1.8 + 4.7i. The sphere's plasmon needs ε₁ near −3.5 and a small ε₂."]}, "run_times": {"this_property": ["r²SCAN+rVV10 single point with independent-particle optics (8 atoms, 256 k-points, 111 empty bands): 26 min on 4 vCPUs (Intel Xeon Platinum 8375C)."]}}